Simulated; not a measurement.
{"material": "amorphous SiO₂/largely crystalline HfO₂ with an oxide layer of 50% Lu and 50% Yb", "family": "dipole layers between amorphous silica and largely crystalline hafnia", "design": {"dopant": "Lu", "codopant": "Yb", "share": 50}, "added_cations_1e14_per_cm2": {"Lu": 3.63, "Yb": 3.63}, "method": "Learned potentials made this structure. NEP89 quenched the two films, and PET-MAD relaxed them, and then, with every mass set to 25 u, melted the middle of the stack at 5000 K, held it at 3200 K for 4.5 ps, cooled it to 1400 K in 9 ps and then to 100 K, and relaxed it. r²SCAN in VASP at 420 eV (PAW, Γ point, dipole correction) then relaxed it for up to 12 steps, towards 0.12 eV/Å. Atoms tagged 0 stayed where the potentials put them, and those tagged 2 moved as one body. A threshold shift is the vacuum step of a blank, which is the same stack with a layer of HfO₂, less this stack's. The learned potential is poor for open 4f shells, so it melted Lu in place of Yb, and only the DFT relaxation tells the two apart. There Yb is trivalent, with its 4f electrons held in the core, so their levels are left out of the gap. Our DFT code has no PAW file of Eu, Gd or Yb with 4f in the core, so VASP calculated these cells. The undoped ones are our DFT code's.", "check_against_measurements": "This method missed its check: for six elements, differences between mean shifts were 0.32 V off, where 0.25 was allowed and predicting no change gives 0.44. That supports a large change's direction, and not its size. The other quantities are unchecked. No measured shift was compared for Lu. No measured shift was compared for Yb.", "limits": "There is no silicon channel, gate metal or fixed charge, and the layer was put at the interface by hand. The potentials have no explicit long-range electrostatics. PET-MAD's energies favour large dipoles more than r²SCAN's do, so it probably exaggerates differences between layers. The slab's free faces can set its gap. The melt's height is fixed by an assumed volume for each oxide, which the added thickness mostly repeats.", "note": "This is one small glass. Its step scatters from glass to glass by 0.6 to 1.2 V, depending on the layer, so only the mean of many is a prediction. A state's shares are of its weight inside VASP's PAW spheres, and another division would give other shares.", "zero_of_the_shifts": "The blank only adds HfO₂ to HfO₂, which should shift nothing, yet its vacuum step lies 0.26 ± 0.05 V from that of the stack with no layer, for an unknown cause. So the zero of these shifts is unsure by about that much, and those from the blank were mostly more negative than the measured ones.", "threshold_shift_of_all_cells_V": {"mean": -0.288, "standard_error": 0.083, "cells": 128, "mean_from_the_stack_with_no_layer": -0.023}, "r2SCAN": {"vacuum_step_hafnia_less_silica_eV": -0.145, "slab_gap_eV": 4.089, "highest_filled_state_shares": {"Si": 0.0, "O": 0.95, "Hf": 0.05, "Lu": 0.0, "Yb": 0.0}, "lowest_empty_state_shares": {"Si": 0.09, "O": 0.33, "Hf": 0.28, "Lu": 0.23, "Yb": 0.07}, "threshold_shift_V": -1.997, "largest_force_left_eV_per_angstrom": 0.434, "dopants": {"Lu": {"effective_coordination_number": 4.59, "oxygen_bond_angstrom": 2.15, "share_of_its_oxygens_on_Si": 0.44, "share_of_its_oxygens_on_Hf": 0.56}, "Yb": {"effective_coordination_number": 4.7, "oxygen_bond_angstrom": 2.18, "share_of_its_oxygens_on_Si": 0.53, "share_of_its_oxygens_on_Hf": 0.42}}, "Si_O_Si_bridges": 42, "oxygens_on_one_Si": 12, "O_O_bonds": 0}, "structure_from_the_learned_potentials": {"cell_angstrom": [10.5, 10.5, 29.0], "elements": "Si Si O O O Si O Si Si O O Si O O Si O O O O O O Si O O Si Si Si Si O O O Si O O O O Si O Si O O O O O Si O O O Si O O Si O Si O O Si O O O Si O Si O O O O O Si O Si O Hf O Hf O O O O O O O O O Hf Hf Hf Hf O O O O O O O Hf Hf Hf O O O O O Hf Hf O O O O Hf O Hf O O O Hf O Hf Hf O Hf O O Hf O O O O Hf Hf Hf O Hf O O O O O Hf O Hf O O O O Lu Lu O O Yb O O Lu O O O Yb Yb O O O Yb O Lu", "tags": "11010011101110000100101101000010011000100000001101111100010111110011101111111111112121212122211211222122222122221212212212121221212111212111122211111111111111111111", "positions_angstrom": [[7.868, 5.493, 14.072], [5.669, 7.491, 9.443], [6.332, 1.3, 5.107], [1.902, 1.988, 13.387], [5.314, 8.679, 8.315], [4.929, 1.329, 5.961], [10.391, 9.16, 10.385], [7.392, 3.371, 10.238], [0.675, 9.248, 14.517], [9.841, 3.925, 6.834], [7.489, 4.746, 11.121], [7.667, 0.871, 11.962], [1.444, 3.253, 11.323], [1.359, 10.039, 5.354], [8.41, 9.022, 7.302], [3.289, 8.158, 5.534], [5.456, 6.79, 6.331], [10.076, 4.953, 10.592], [3.045, 9.826, 7.547], [9.927, 9.384, 6.872], [4.37, 6.468, 9.908], [8.284, 3.799, 7.296], [3.7, 2.147, 11.476], [8.166, 2.123, 10.994], [10.483, 0.13, 5.999], [8.808, 5.723, 11.306], [7.74, 1.018, 5.882], [6.879, 6.454, 7.025], [4.402, 2.863, 6.041], [0.426, 1.409, 6.869], [8.14, 9.939, 11.409], [3.821, 6.833, 6.313], [3.861, 0.31, 5.271], [7.86, 1.116, 13.539], [3.756, 9.636, 12.851], [8.003, 7.577, 6.696], [0.567, 2.962, 7.261], [3.082, 6.84, 7.792], [0.827, 4.078, 10.047], [7.867, 2.301, 6.868], [8.279, 9.181, 8.894], [9.19, 0.723, 5.128], [6.716, 6.516, 8.644], [3.444, 5.372, 5.687], [4.472, 10.071, 8.32], [1.948, 3.514, 6.686], [10.153, 10.416, 15.058], [4.467, 0.285, 9.802], [2.856, 9.693, 5.917], [8.727, 5.411, 15.534], [5.862, 2.77, 10.019], [3.298, 5.734, 8.932], [5.914, 8.128, 10.858], [3.65, 9.845, 14.411], [8.104, 3.951, 8.888], [0.556, 2.949, 8.879], [3.469, 4.04, 6.636], [7.086, 9.63, 15.699], [7.447, 10.14, 6.664], [1.578, 0.461, 11.132], [4.992, 1.534, 10.686], [0.654, 9.182, 12.891], [2.11, 1.783, 11.819], [0.712, 8.652, 18.272], [3.98, 4.497, 8.142], [5.157, 0.792, 7.495], [1.975, 5.186, 9.676], [5.987, 1.034, 11.902], [1.174, 9.362, 11.35], [7.414, 4.981, 6.6], [8.822, 8.845, 10.396], [8.655, 7.251, 10.774], [7.508, 4.603, 19.944], [9.517, 2.337, 16.265], [7.522, 9.925, 19.432], [1.521, 4.18, 15.017], [0.67, 0.931, 18.276], [9.024, 5.735, 12.921], [2.55, 5.764, 19.516], [6.692, 6.568, 14.055], [7.888, 8.435, 18.205], [2.674, 0.459, 19.703], [2.436, 9.568, 23.884], [5.921, 5.69, 19.495], [2.433, 2.883, 22.359], [0.7, 10.008, 19.817], [5.933, 8.132, 22.364], [9.523, 7.47, 18.664], [4.184, 6.729, 21.878], [5.655, 4.903, 16.336], [9.435, 9.564, 23.889], [7.683, 9.251, 22.072], [2.433, 1.507, 23.831], [9.259, 5.768, 19.723], [5.942, 3.305, 20.338], [4.186, 0.218, 23.456], [2.372, 7.316, 18.245], [8.283, 0.62, 15.655], [2.434, 6.758, 23.834], [0.684, 9.251, 22.068], [0.687, 6.73, 21.877], [5.992, 8.721, 20.331], [0.684, 4.001, 22.066], [5.934, 2.884, 22.359], [7.685, 0.217, 23.457], [2.431, 4.316, 23.885], [7.682, 6.731, 21.878], [5.66, 0.141, 18.74], [4.183, 1.48, 21.875], [7.684, 5.467, 23.457], [0.686, 1.479, 21.873], [9.434, 2.883, 22.358], [9.489, 3.255, 20.232], [5.935, 4.312, 23.888], [3.975, 3.481, 18.361], [4.183, 5.467, 23.459], [7.685, 1.479, 21.874], [7.337, 3.889, 16.276], [0.685, 5.467, 23.456], [9.434, 6.754, 23.831], [9.454, 2.044, 18.465], [4.184, 4.002, 22.07], [2.324, 3.351, 20.317], [9.434, 8.133, 22.363], [9.61, 8.505, 20.291], [4.187, 9.254, 22.067], [9.434, 1.503, 23.827], [4.313, 8.596, 15.249], [2.435, 8.134, 22.361], [4.236, 9.566, 19.804], [0.685, 0.218, 23.455], [3.943, 8.633, 18.038], [4.323, 4.61, 19.942], [3.564, 6.216, 13.264], [5.933, 9.561, 23.893], [4.508, 0.618, 14.968], [9.435, 4.314, 23.886], [0.712, 3.47, 18.281], [2.341, 2.142, 18.636], [2.625, 2.097, 16.644], [0.636, 4.717, 19.792], [5.935, 1.502, 23.826], [7.685, 4.002, 22.069], [5.931, 6.753, 23.834], [2.43, 8.441, 20.21], [5.74, 2.156, 14.003], [3.57, 4.047, 16.362], [0.509, 7.798, 15.163], [2.916, 6.166, 16.587], [4.028, 7.817, 11.879], [4.248, 3.626, 14.321], [7.25, 3.962, 14.123], [0.437, 5.827, 15.814], [6.666, 2.033, 15.894], [2.086, 10.033, 14.94], [2.293, 8.335, 10.899], [4.823, 6.543, 15.003], [5.357, 9.98, 16.683], [9.321, 0.441, 19.883], [8.126, 0.651, 17.742], [7.936, 3.68, 18.191], [1.004, 1.82, 15.369], [0.491, 6.152, 17.918], [2.639, 4.279, 13.258]]}, "structure_after_r2SCAN": {"cell_angstrom": [10.5, 10.5, 29.0], "elements": "Si Si O O O Si O Si Si O O Si O O Si O O O O O O Si O O Si Si Si Si O O O Si O O O O Si O Si O O O O O Si O O O Si O O Si O Si O O Si O O O Si O Si O O O O O Si O Si O Hf O Hf O O O O O O O O O Hf Hf Hf Hf O O O O O O O Hf Hf Hf O O O O O Hf Hf O O O O Hf O Hf O O O Hf O Hf Hf O Hf O O Hf O O O O Hf Hf Hf O Hf O O O O O Hf O Hf O O O O Lu Lu O O Yb O O Lu O O O Yb Yb O O O Yb O Lu", "tags": "11010011101110000100101101000010011000100000001101111100010111110011101111111111112121212122211211222122222122221212212212121221212111212111122211111111111111111111", "positions_angstrom": [[8.171, 5.488, 14.079], [5.687, 7.497, 9.441], [6.332, 1.3, 5.107], [2.032, 2.004, 13.387], [5.314, 8.679, 8.315], [4.929, 1.329, 5.961], [10.448, 9.157, 10.386], [7.435, 3.388, 10.257], [0.936, 9.288, 14.504], [9.841, 3.925, 6.834], [7.545, 4.764, 11.138], [7.772, 0.883, 11.948], [1.465, 3.241, 11.312], [1.359, 10.039, 5.354], [8.41, 9.022, 7.302], [3.289, 8.158, 5.534], [5.456, 6.79, 6.331], [10.096, 4.962, 10.495], [3.045, 9.826, 7.547], [9.927, 9.384, 6.872], [4.394, 6.467, 9.907], [8.284, 3.799, 7.296], [3.747, 2.18, 11.451], [8.245, 2.142, 10.975], [10.483, 0.13, 5.999], [8.88, 5.732, 11.277], [7.74, 1.018, 5.882], [6.879, 6.454, 7.025], [4.402, 2.863, 6.041], [0.426, 1.409, 6.869], [8.201, 9.947, 11.387], [3.821, 6.833, 6.313], [3.861, 0.31, 5.271], [8.048, 1.13, 13.511], [3.914, 9.686, 12.775], [8.003, 7.577, 6.696], [0.567, 2.962, 7.261], [3.082, 6.84, 7.792], [0.855, 4.069, 10.043], [7.867, 2.301, 6.868], [8.279, 9.181, 8.894], [9.19, 0.723, 5.128], [6.716, 6.516, 8.644], [3.444, 5.372, 5.687], [4.472, 10.071, 8.32], [1.948, 3.514, 6.686], [10.435, 10.462, 15.063], [4.527, 0.294, 9.806], [2.856, 9.693, 5.917], [9.098, 5.388, 15.494], [5.91, 2.782, 10.047], [3.312, 5.742, 8.939], [5.962, 8.129, 10.851], [3.918, 9.886, 14.341], [8.104, 3.951, 8.888], [0.556, 2.949, 8.879], [3.469, 4.04, 6.636], [7.391, 9.673, 15.692], [7.447, 10.14, 6.664], [1.63, 0.486, 11.106], [5.054, 1.534, 10.715], [0.818, 9.202, 12.884], [2.163, 1.802, 11.812], [1.178, 8.671, 18.221], [3.98, 4.497, 8.142], [5.157, 0.792, 7.495], [2.011, 5.174, 9.69], [6.087, 1.073, 11.924], [1.256, 9.379, 11.322], [7.414, 4.981, 6.6], [8.874, 8.846, 10.385], [8.697, 7.257, 10.753], [7.966, 4.657, 19.9], [9.824, 2.385, 16.235], [7.956, 9.921, 19.34], [1.868, 4.198, 15.006], [1.077, 0.965, 18.204], [9.246, 5.72, 12.859], [2.998, 5.748, 19.433], [7.003, 6.569, 14.089], [8.367, 8.435, 18.142], [3.106, 0.438, 19.59], [2.913, 9.558, 23.788], [6.369, 5.696, 19.419], [2.911, 2.873, 22.263], [1.129, 10.027, 19.747], [6.41, 8.122, 22.269], [9.995, 7.486, 18.598], [4.661, 6.719, 21.783], [6.022, 4.868, 16.311], [9.912, 9.554, 23.793], [8.161, 9.241, 21.976], [2.91, 1.497, 23.735], [9.733, 5.773, 19.639], [6.413, 3.334, 20.262], [4.663, 0.208, 23.36], [2.815, 7.321, 18.191], [8.581, 0.648, 15.648], [2.912, 6.748, 23.738], [1.161, 9.241, 21.973], [1.164, 6.72, 21.782], [6.45, 8.731, 20.247], [1.161, 3.991, 21.97], [6.411, 2.874, 22.263], [8.162, 0.207, 23.361], [2.909, 4.306, 23.79], [8.16, 6.721, 21.782], [6.071, 0.13, 18.662], [4.66, 1.47, 21.779], [8.162, 5.457, 23.362], [1.164, 1.469, 21.777], [9.912, 2.873, 22.263], [9.956, 3.255, 20.162], [6.413, 4.302, 23.792], [4.399, 3.468, 18.31], [4.661, 5.457, 23.364], [8.163, 1.469, 21.778], [7.712, 3.882, 16.288], [1.162, 5.457, 23.361], [9.912, 6.744, 23.736], [9.866, 2.067, 18.416], [4.662, 3.992, 21.975], [2.776, 3.339, 20.243], [9.912, 8.123, 22.267], [10.086, 8.501, 20.221], [4.665, 9.244, 21.972], [9.912, 1.493, 23.732], [4.612, 8.622, 15.129], [2.913, 8.124, 22.266], [4.684, 9.562, 19.741], [1.162, 0.208, 23.359], [4.382, 8.626, 17.964], [4.79, 4.603, 19.873], [3.793, 6.202, 13.263], [6.411, 9.551, 23.797], [4.805, 0.638, 14.886], [9.912, 4.304, 23.79], [1.158, 3.49, 18.205], [2.767, 2.142, 18.572], [3.031, 2.11, 16.591], [1.099, 4.712, 19.728], [6.413, 1.492, 23.73], [8.162, 3.992, 21.973], [6.409, 6.743, 23.738], [2.916, 8.414, 20.134], [6.041, 2.202, 14.041], [3.948, 4.061, 16.354], [0.796, 7.83, 15.151], [3.37, 6.18, 16.528], [4.093, 7.814, 11.892], [4.559, 3.657, 14.299], [7.558, 3.956, 14.129], [0.809, 5.856, 15.752], [6.986, 2.044, 15.897], [2.362, 10.061, 14.909], [2.387, 8.364, 10.853], [5.111, 6.556, 14.991], [5.643, 10.0, 16.622], [9.761, 0.433, 19.805], [8.523, 0.68, 17.708], [8.362, 3.715, 18.156], [1.321, 1.85, 15.424], [0.946, 6.179, 17.822], [2.96, 4.234, 13.243]]}, "run_times": ["melt and quench of 2 cells with the learned potential PET-MAD, 64 runs (164 atoms): 2,031 to 5,452 s each on 4 vCPUs (AMD EPYC, Intel Xeon).", "r²SCAN relaxation in VASP, 128 runs (164 atoms): 2,058 to 8,592 s each on 16 vCPUs (AMD EPYC, Intel Xeon).", "HSE06 single point in VASP, 4 runs (164 atoms): 1,301 to 2,022 s each on 16 vCPUs (AMD EPYC, Intel Xeon)."]}